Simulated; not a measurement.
{"material": "LaNiSb", "space_group": "P6_3/mmc (194)", "method": "Plane-wave PAW DFT in our DFT code, on a perfect, fully ordered crystal, which may really be disordered, or stable only at another pressure or temperature. The main method, r²SCAN, relaxed it at 0 K within its space group, and searched its primitive cell for a lower electronic or magnetic state. Its Fermi surface is in r²SCAN, PBEsol, LAK (the meta-GGA of Lebeda, Aschebrock and Kümmel), HSE06 and r²SCAN with spin–orbit coupling, all from that structure and any moments, with no further search. Spin–orbit coupling is left out unless it's named. The interpolated bands were cut into sheets at a row of energies, for a thermal mean at 295 K, and Chambers's formula was summed over the electrons' semiclassical orbits on them, without magnetic breakdown. Except in any section on phonons, the scattering isn't calculated. Every state is assumed to have either the same mean free path λ or the same relaxation time, whose size then cancels from the weak-field Hall coefficient.", "definitions": "The Hall tensor R is that of E = (R B) × J, and is negative for electrons. Its mean is a third of its trace. The Hall density is 1/|eR|, from that mean, and counts the carriers only for a single round pocket. ρλ is the resistivity times an equal path, and its mean is that of the mean conductivity. The Hall mobility is the size of the mean R over the mean resistivity, so in an anisotropic metal it mixes directions. It's left out where the anisotropy is extreme, or puts it above the mobility for every choice of axes. The ballistic conductance is per area of the named plane. x lies along a, y in the plane of a and b, and z at right angles to both.", "tests": "Our tests, as shares of a Hall tensor's largest component (or of 0.5e-10 m³/C, if that is more), for assumed scattering: in the main method, finer meshes and sheets moved about 4,000 metals' tensors at 0 K by a median 0.3%, about one in 100 by over 10%, and the worst by 56%. Our own sum over the triangles stands in for the orbits where the usual sheets failed, where ρλ differs over tenfold between directions, or where the tensors at 0 and 295 K lie very far apart. In PBEsol, VASP with BoltzTraP2 repeated 131 cells of up to 8 atoms within a median 2.5% for equal paths and 5% for equal times, though a tenth were over about 20% off, and the worst 73%. The finer settings moved the mean transverse magnetoresistance at 100 T nm by a median 0.3% of itself and up to 20%, where it's over 0.001%. HSE06's k-mesh is twice as coarse as the others', and neither it nor the phonons' meshes were tested.", "lab_check": "Our Hall coefficients missed their lab check, which was fixed beforehand for equal paths. In 15 nonmagnetic compounds at room temperature, two of them silicides and none an aluminide, the main method's differed from the measured ones by a median 59%, with one sign wrong, and 5 of 14 elements' signs were wrong too. For equal times the compounds' differed by 57%, with no sign wrong. With the phonons' own scattering they differed by 39%, with no sign wrong, in the 14 that gave a value. Most of the measurements are of films or were read off figures, and three doubtful ones were left out. Other studies of three of our worst misses, which we looked for only afterwards, differ from those used by up to tenfold and lie nearer to ours, so these figures may overstate our errors up to twofold.", "doubts": ["Some of these results are doubtful; see the notes after them."], "with_the_phonons'_scattering": "Its phonons weren't calculated, so its stability is unchecked too.", "Hall_coefficient_at_295_K_for_assumed_scattering_1e-10_m3_C": {"r²SCAN": {"equal_mean_free_paths": {"field along a": -7.51, "field along c": -0.093, "mean": -5.04}, "equal_relaxation_times": {"field along a": 9.29, "field along c": 17.8, "mean": 12.1}}, "PBEsol": {"equal_mean_free_paths": {"field along a": -6.84, "field along c": -0.521, "mean": -4.73}, "equal_relaxation_times": {"field along a": 11.4, "field along c": 17.6, "mean": 13.5}}, "LAK": {"equal_mean_free_paths": {"field along a": -6.93, "field along c": -0.947, "mean": -4.94}, "equal_relaxation_times": {"field along a": 12.1, "field along c": 18.0, "mean": 14.1}}, "HSE06": {"equal_mean_free_paths": {"field along a": -8.04, "field along c": -2.63, "mean": -6.24}, "equal_relaxation_times": {"field along a": 24.8, "field along c": 29.9, "mean": 26.5}}, "r²SCAN with spin–orbit coupling": {"equal_mean_free_paths": {"field along a": -8.15, "field along c": -0.092, "mean": -5.46}, "equal_relaxation_times": {"field along a": 8.95, "field along c": 17.5, "mean": 11.8}}}, "its_mean_for_equal_paths": {"sign": "All 5 methods with a value have it negative, though they share that assumption.", "range_across_methods_1e-10_m3_C": 1.51, "as_percent_of_their_mean_size": 29.0, "equal_times_give_the_opposite_sign_in": ["r²SCAN", "PBEsol", "LAK", "HSE06", "r²SCAN with spin–orbit coupling"]}, "by_band_in_r²SCAN_for_equal_paths": {"about": "The bands near the Fermi level, upwards in energy, but for those with next to no part. Two that a screw axis sticks together on a face of the zone count as one.", "bands": [{"percent_of_the_conductivity": 2.9, "part_of_the_mean_Hall_coefficient_1e-10_m3_C": 3.61}, {"percent_of_the_conductivity": 43.4, "part_of_the_mean_Hall_coefficient_1e-10_m3_C": 7.45}, {"percent_of_the_conductivity": 53.7, "part_of_the_mean_Hall_coefficient_1e-10_m3_C": -16.1}]}, "magnetoresistance": {"about": "The rise of the resistivity in a field, in % and to no finer than 0.001, for equal paths. It depends only on the field times the path. A mean is over fields and currents along x, y and z. These values have no lab check. In r²SCAN and PBEsol the program warned that the magnetoresistance hadn't converged for some directions of the field.", "transverse_mean": {"r²SCAN": {"100 T nm": 1.4, "1000 T nm": 49.0}, "PBEsol": {"100 T nm": 1.4, "1000 T nm": 49.0}, "LAK": {"100 T nm": 1.4, "1000 T nm": 49.0}, "HSE06": {"100 T nm": 0.76, "1000 T nm": 55.0}, "r²SCAN with spin–orbit coupling": {"100 T nm": 2.1, "1000 T nm": 51.0}}, "longitudinal_mean": {"r²SCAN": {"100 T nm": 0.056, "1000 T nm": 0.98}, "PBEsol": {"100 T nm": 0.069, "1000 T nm": 1.1}, "LAK": {"100 T nm": 0.053, "1000 T nm": 0.94}, "HSE06": {"100 T nm": 0.019, "1000 T nm": 0.75}, "r²SCAN with spin–orbit coupling": {"100 T nm": 0.056, "1000 T nm": 0.91}}, "in_r²SCAN_at_100_T_nm": {"field along x": {"current along x": 0.065, "current along y": 0.41, "current along z": 3.0}, "field along y": {"current along x": 0.41, "current along y": 0.065, "current along z": 2.9}, "field along z": {"current along x": 0.84, "current along y": 0.84, "current along z": 0.038}}}, "Fermi_surface": {"r²SCAN": {"rho_lambda_1e-16_ohm_m2": {"along a": 31.8, "along c": 78.4, "mean": 39.6}, "mean_speed_1e5_m_s": 3.99, "ballistic_conductance_1e15_S_m2": {"(0001)": 0.109, "(10-10)": 0.216, "(11-20)": 0.213, "(10-11)": 0.206}}, "PBEsol": {"rho_lambda_1e-16_ohm_m2": {"along a": 29.7, "along c": 73.3, "mean": 37.0}, "mean_speed_1e5_m_s": 3.65, "ballistic_conductance_1e15_S_m2": {"(0001)": 0.114, "(10-10)": 0.231, "(11-20)": 0.227, "(10-11)": 0.221}}, "LAK": {"rho_lambda_1e-16_ohm_m2": {"along a": 31.8, "along c": 78.2, "mean": 39.7}, "mean_speed_1e5_m_s": 4.01, "ballistic_conductance_1e15_S_m2": {"(0001)": 0.109, "(10-10)": 0.215, "(11-20)": 0.212, "(10-11)": 0.206}}, "HSE06": {"rho_lambda_1e-16_ohm_m2": {"along a": 41.0, "along c": 99.7, "mean": 51.1}, "mean_speed_1e5_m_s": 4.93, "ballistic_conductance_1e15_S_m2": {"(0001)": 0.0874, "(10-10)": 0.167, "(11-20)": 0.166, "(10-11)": 0.159}}, "r²SCAN with spin–orbit coupling": {"rho_lambda_1e-16_ohm_m2": {"along a": 31.6, "along c": 80.2, "mean": 39.6}, "mean_speed_1e5_m_s": 3.98, "ballistic_conductance_1e15_S_m2": {"(0001)": 0.108, "(10-10)": 0.217, "(11-20)": 0.214, "(10-11)": 0.207}}}, "at_0_K": {"Hall_coefficient_1e-10_m3_C": {"r²SCAN": {"equal_mean_free_paths": {"field along a": -7.72, "field along c": -0.328, "mean": -5.26}, "equal_relaxation_times": {"field along a": 9.06, "field along c": 17.7, "mean": 11.9}}, "HSE06": {"equal_mean_free_paths": {"field along a": -8.47, "field along c": -2.98, "mean": -6.64}, "equal_relaxation_times": {"field along a": 24.4, "field along c": 29.6, "mean": 26.2}}}, "largest_change_of_a_component_with_finer_meshes_and_sheets_in_r²SCAN": {"equal_mean_free_paths": {"1e-10_m3_C": 0.014, "percent_of_the_largest_component": 0.2}, "equal_relaxation_times": {"1e-10_m3_C": 0.024, "percent_of_the_largest_component": 0.1}}}, "copper_calculated_likewise": {"Hall_coefficient_at_295_K_1e-10_m3_C": {"with_the_phonons'_scattering": {"r²SCAN": -0.399, "PBEsol": -0.389, "RPBE": -0.477}, "equal_mean_free_paths": {"r²SCAN": -0.357, "PBEsol": -0.358, "LAK": -0.35, "HSE06": -0.375}, "equal_relaxation_times": {"r²SCAN": -0.452, "PBEsol": -0.453, "LAK": -0.444, "HSE06": -0.472}}, "transverse_magnetoresistance_at_100_T_nm_percent": {"r²SCAN": 0.027, "PBEsol": 0.027, "LAK": 0.027, "HSE06": 0.028}}, "structure_in_r²SCAN": {"conventional_cell": {"lengths_A": [4.3963, 4.3963, 8.5429], "angles_deg": [90.0, 90.0, 120.0]}, "primitive_vectors_A": [[4.3963, 0.0, 0.0], [-2.1982, 3.8073, 0.0], [0.0, 0.0, 8.5429]], "fractional_sites": [["La", 0.0, 0.0, 0.0], ["La", 0.0, 0.0, 0.5], ["Ni", 0.3333, 0.6667, 0.25], ["Ni", 0.6667, 0.3333, 0.75], ["Sb", 0.3333, 0.6667, 0.75], ["Sb", 0.6667, 0.3333, 0.25]]}, "notes_on_the_results": {"doubts": ["The mean Hall coefficient's sign depends on the scattering: r²SCAN's for equal paths is the opposite of that for equal times, and so may be wrong.", "In r²SCAN its bands' parts of the mean Hall coefficient for equal paths nearly cancel, so unequal scattering could change even its sign.", "In r²SCAN its ρλ differs 2.5-fold between directions, so a polycrystal's Hall coefficient can lie far from this mean."]}, "run_times": ["r²SCAN relaxation of the crystal, with a search for lower electronic states, in our DFT code (6 atoms): 78 s on 32 vCPUs (AMD EPYC 9755).", "r²SCAN Fermi sheets at 295 K, with their orbits in a magnetic field, in our DFT code (6 atoms): 257 s on 16 vCPUs (Intel Xeon).", "r²SCAN Fermi sheets at 0 K, with their orbits in a magnetic field, in our DFT code, 2 runs (6 atoms): 24 to 32 s each on 16 vCPUs (Intel Xeon).", "PBEsol Fermi sheets at 295 K, with their orbits in a magnetic field, in our DFT code (6 atoms): 170 s on 16 vCPUs (Intel Xeon).", "LAK Fermi sheets at 295 K, with their orbits in a magnetic field, in our DFT code (6 atoms): 50 s on 16 vCPUs (AMD EPYC).", "HSE06 Fermi sheets at 295 K, with their orbits in a magnetic field, in our DFT code (6 atoms): 115 s on 16 vCPUs (Intel Xeon).", "HSE06 Fermi sheets at 0 K, with their orbits in a magnetic field, in our DFT code (6 atoms): 25 s on 16 vCPUs (AMD EPYC).", "r²SCAN with spin–orbit coupling Fermi sheets at 295 K, with their orbits in a magnetic field, in our DFT code (6 atoms): 175 s on 16 vCPUs (AMD EPYC)."]}